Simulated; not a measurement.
{"formula": "RbCuZrTeS2", "space_group": "Cmcm", "property": "band gap", "method": {"name": "HSE06, without phonons or spin–orbit coupling, but for the values that name the coupling", "program": "dft", "known_error": "In our tests on nine compounds of Cu with an early transition metal, HSE06 was usually too wide, by 0.3 eV on average, and in two such oxides of Ag it was within 0.25."}, "notes": ["The change that spin–orbit coupling makes to the gap is from HSE06 made self-consistent with it.", "The remaining notes are on the crystal's structure and ground state.", "r²SCAN+rVV10 puts Cu's and Ag's filled d levels too high, so such a compound's gap is typically 0.6 to 1.1 eV too narrow, and can close."], "caution": "Some of these results are doubtful; see the notes after them.", "structure": {"cell": {"a": 3.837, "b": 15.858, "c": 10.371}, "sites": [["Rb", "4c", 0, 0.222, 0.25], ["Cu", "4c", 0, 0.5226, 0.25], ["Zr", "4a", 0, 0, 0], ["Te", "4c", 0, 0.9133, 0.25], ["S", "8f", 0, 0.3987, 0.5669]], "relaxed_in": "r²SCAN+rVV10", "starting_structure": "a calculated one from the Open Quantum Materials Database"}, "values": {"band_gap_eV": 0.37, "gap_type": "direct", "valence_top_at": "Γ", "conduction_bottom_at": "Γ", "least_direct_gap_eV": 0.37, "band_gap_with_spin_orbit_eV": 0.32, "least_direct_gap_with_spin_orbit_eV": 0.32}, "ground_state": {"method": "r²SCAN+rVV10", "program": "dft", "energy_above_hull_meV_per_atom": 40, "band_gap_eV": 0.0, "band_gap_with_spin_orbit_eV": 0.0, "magnetic_order": "none"}, "notes_on_the_results": {"notes": ["In so narrow a gap the coupling may have inverted the bands, which this calculation doesn't check."]}, "run_times": {"this_property": ["HSE06 single point with band energies, 7 runs (12 atoms): from 16 s (20 k-points, bands at 6 k-points) to 59 s (81 k-points, bands at 7 k-points) on 16 vCPUs, summing to 4.5 min.", "HSE06 single point, 3 runs (12 atoms): from 14 s (20 k-points) to 30 s (48 k-points) on 16 vCPUs, summing to 64 s.", "HSE06+SOC single point with band energies, 2 runs (12 atoms, 48 k-points): 3.1 min (bands at 2 k-points) and 3.6 min (bands at 4 k-points) on 32 vCPUs (Intel Xeon).", "Together these used 5.1 vCPU-hours."]}}